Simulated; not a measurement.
{"formula": "In14GaSn", "space_group": "P4/mmm", "property": "relaxed structure and formation energy", "method": {"name": "r²SCAN", "program": "dft", "known_error": "On alloys and other crystals with few anions or none in our tests, it missed measured formation enthalpies by 0.05 eV per atom and volumes by 1.5% on average. Its competing phases and elements may have used any of our builds. Put on one zero, their energies agreed within 0.13 meV per atom in nine of ten, but about one magnetic run in fifty ended in another state."}, "notes": ["A learned potential took the relaxation's first steps, and DFT finished it. No distortion of lower symmetry was looked for, except any that an order of spins or orbitals brings, so the crystal may be unstable against one.", "The hull is built from a list of measured and predicted phases of these elements, in the same method. Most of those were relaxed by a learned potential and then loosely by DFT, which in a few left the potential's cell as it was.", "The states at the Fermi level are averaged over about 0.1 eV.", "A label such as In1 counts that element's sites, in the structure's order.", "The formation energy is relative to tetragonal In, α-Ga and grey Sn.", "Our list of phases has no other structure of this formula, so none was compared.", "r²SCAN puts grey tin, the reference for Sn, about 0.1 eV per atom too far below white tin, the metal (against the real difference in Mehl et al., arXiv:2010.07168). So a metal's formation energy can be about 0.1 eV too high for each Sn atom, as our fit to measured intermetallics also finds, with a wide scatter. That changes its energy above the hull only where elemental Sn is a competing phase."], "caution": "Some of these results are doubtful; see the notes after them.", "structure": {"cell": {"a": 6.828, "c": 8.887}, "sites": [["In", "1a", 0, 0, 0], ["In", "1c", 0.5, 0.5, 0], ["In", "2e", 0, 0.5, 0.5], ["In", "2f", 0, 0.5, 0], ["In", "8r", 0.2458, 0.2458, 0.2546], ["Ga", "1b", 0, 0, 0.5], ["Sn", "1d", 0.5, 0.5, 0.5]], "relaxed_in": "r²SCAN", "before_relaxation": {"source": "a calculated one from the Alexandria database", "space_group": "P4/mmm", "cell": {"a": 6.997, "c": 8.731}, "sites": [["In", "1a", 0, 0, 0], ["In", "1c", 0.5, 0.5, 0], ["In", "2e", 0, 0.5, 0.5], ["In", "2f", 0, 0.5, 0], ["In", "8r", 0.2463, 0.2463, 0.2534], ["Ga", "1b", 0, 0, 0.5], ["Sn", "1d", 0.5, 0.5, 0.5]]}}, "values": {"formation_energy_eV_per_atom": 0.033, "energy_above_hull_meV_per_atom": 50, "cohesive_energy_eV_per_atom": 2.45, "band_gap_eV": 0.0, "states_at_fermi_level_per_eV_per_atom": 0.45, "unenhanced_sommerfeld_coefficient_mJ_per_K2_per_mol_of_atoms": 1.07, "density_g_per_cm3": 7.2, "volume_Å3_per_atom": 25.89, "magnetic_order": "none", "formation_energy_with_spin_orbit_eV_per_atom": 0.034, "band_gap_with_spin_orbit_eV": 0.0, "states_at_fermi_level_with_spin_orbit_per_eV_per_atom": 0.46, "dimensions_of_bonding": 3, "is_polar": false, "nearest_neighbours_Å": {"In–Ga": 3.22, "In–In": 3.25, "In–Sn": 3.28}, "neighbours": {"In1 and In4": "12 In at 3.28 to 3.41 Å [cuboctahedron]", "In2": "12 In (8 at 3.34 and 4 at 3.41 Å) [cuboctahedron]", "In3": "8 In at 3.25 Å, 2 Ga at 3.41 Å and 2 Sn at 3.41 Å [cuboctahedron]", "In5": "1 Ga at 3.22 Å, 10 In at 3.25 to 3.47 Å and 1 Sn at 3.28 Å [cuboctahedron]", "Ga": "12 In (8 at 3.22 and 4 at 3.41 Å) [cuboctahedron]", "Sn": "12 In (8 at 3.28 and 4 at 3.41 Å) [cuboctahedron]"}, "lowest_mixture_of_other_formulas": [{"formula": "In", "space_group": "Cmce", "share_of_atoms": 0.875, "formation_energy_eV_per_atom": -0.019, "lies_below_the_elements_reference": true, "structure_is_by_analogy": true}, {"formula": "Ga", "share_of_atoms": 0.062}, {"formula": "Sn", "share_of_atoms": 0.062}], "energy_above_that_mixture_meV_per_atom": 50}, "notes_on_the_results": {"notes": ["The values with spin–orbit coupling rest on a further run, with no atom moved. All the others leave it out. The coupling's change in the states at the Fermi level is only rough, above all near a band's edge, since its tetrahedra aren't corrected for the bands' curvature.", "In a separate calculation of its elastic constants at 0 K, a strain lowered the structure's energy, so it came out mechanically unstable. These values are for it undistorted.", "The relaxed crystal is itself among the listed phases, one from Alexandria.", "No moments survive from a start with parallel spins."]}, "run_times": {"relaxation_and_ground_state": ["The learned potential PET-MAD, first guess at the structure, which DFT may not use (16 atoms): 21 s on 4 vCPUs (AMD EPYC).", "r²SCAN single point, 3 runs (16 atoms): from 12 s (72 k-points, spin-polarised, light settings) to 21 s (36 k-points, spin-polarised) on 4 vCPUs, summing to 46 s.", "r²SCAN relaxation (16 atoms, 96 k-points, 11 steps): 64 s on 4 vCPUs (Intel Xeon Platinum 8488C).", "r²SCAN relaxation (16 atoms, 490 k-points, 5 steps): 20 s on 16 vCPUs (AMD EPYC).", "r²SCAN single point with band energies (16 atoms, 96 k-points, bands at 78 k-points): 42 s on 4 vCPUs (Intel Xeon 6975P-C).", "r²SCAN single point with density of states (16 atoms, 54 k-points, 432-point k-mesh for the density of states): 9 s on 16 vCPUs (AMD EPYC).", "r²SCAN+SOC single point with density of states (16 atoms, 54 k-points, 432-point k-mesh for the density of states): 25 s on 16 vCPUs (AMD EPYC).", "Together these used 26 vCPU-minutes."]}}